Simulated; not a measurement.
{"formula": "Sr2Pt4GeSb3", "space_group": "P-4m2", "property": "plasma frequency and Fermi velocity", "method": {"name": "r²SCAN", "program": "The DFT code and BoltzTraP2 26.3.1", "known_error": "In our tests on 28 metals, its plasma frequencies missed the measured ones by 13% in the median and were mostly too high, most of all in the magnets Fe and FeSn, at 1.7 and 2.6 times the measured."}, "notes": ["BoltzTraP2 interpolated the bands from 228 irreducible k-points. The sums over the Fermi surface are at 300 K, without spin–orbit coupling. The plasma frequency is Drude's, unscreened. All electrons are taken to have one mean free path λ, which isn't calculated. Correlations that make electrons heavier are left out."], "structure": {"cell": {"a": 4.632, "c": 10.468}, "sites": [["Sr", "2g", 0, 0.5, 0.2506], ["Pt", "1a", 0, 0, 0], ["Pt", "1b", 0.5, 0.5, 0], ["Pt", "2g", 0, 0.5, 0.6171], ["Ge", "1c", 0.5, 0.5, 0.5], ["Sb", "1d", 0, 0, 0.5], ["Sb", "2g", 0, 0.5, 0.87]], "relaxed_in": "r²SCAN", "starting_structure": "a calculated one from the Alexandria database"}, "values": {"plasma_frequency_eV": 4.43, "rms_fermi_velocity_1e5_m_per_s": 5.92, "resistivity_times_mean_free_path_1e-16_ohm_m2": 16.1, "lowest_plasma_frequency_eV": 3.12, "highest_plasma_frequency_eV": 4.96, "resistivity_times_mean_free_path_along_best_axis_1e-16_ohm_m2": 13.0, "resistivity_times_mean_free_path_along_worst_axis_1e-16_ohm_m2": 31.1}, "ground_state": {"method": "r²SCAN", "program": "dft", "energy_above_hull_meV_per_atom": 19, "magnetic_order": "none"}, "notes_on_the_results": {"notes": ["The plasma frequency is 4.96 eV in the ab plane and 3.12 along c, with a root mean square of 4.43. On their own k-mesh, these sums have 0.48 states per eV and atom at the Fermi level.", "The resistivity times λ is 13.0 × 10⁻¹⁶ Ω m² in the ab plane and 31.1 along c, with a harmonic mean of 16.1."]}, "run_times": {"this_property": ["r²SCAN single point with band energies (10 atoms, 196 k-points, bands at 40 k-points): 32 s on 4 vCPUs (AMD EPYC).", "r²SCAN single point with band energies, 4 runs (10 atoms, 196 k-points): from 18 s (bands at 105 k-points) to 40 s (bands at 320 k-points) on 16 vCPUs (AMD EPYC), summing to 2.0 min.", "BoltzTraP2, band interpolation and Boltzmann transport, 3 runs (10 atoms, 6 bands): from 8 s (40 irreducible k-points) to 8 s (228 irreducible k-points) on 4 vCPUs (AMD EPYC), summing to 24 s.", "Together these used 36 vCPU-minutes."]}}